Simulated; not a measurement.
{"material": "CuSn with Bi on 2 of 10 Sn sites", "family": "alloyed compounds of solder joints and wire bonds", "design": {"compound": "CuSn", "pad_additive": "none", "pad_percent": 10, "solder_additive": "Bi", "solder_percent": 20}, "formula": "Cu5Sn4Bi", "started_from": "a structure of the plain compound from a list of calculated crystals, which a learned potential may have relaxed", "space_group_of_that_start": "P6_3/mmc", "method": "r²SCAN, at 0 K, with the cell and atoms relaxed and without spin–orbit coupling", "check_against_measurements": {"summary": "For plain compounds the change of volume passed its check against diffraction, where differences between two missed by 1.6 percentage points (root mean square, 106 crystals), or 2.1 for those of Fe and Co (19). So did an additive's effect on it in alloys without Fe or Co, missing by 0.8 in 10 series. The heat was compared with calorimetry on 52 crystals, and on 11 additions, whose effects it missed by 3.7 kJ for each mole of atoms, against a bar of 2.5, and the energy above rivals is unchecked.", "properties": {"change of volume": {"bar": "missed, with an error in an additive's effect of 1.01 percentage points in alloys with Fe or Co, the only ones that missed, against a bar of 1 and 1.7 for predicting no change", "least_change_taken_as_resolved": "2.2 percentage points"}, "heat of reaction": {"bar": "missed, with an error in a change of 11 kJ for each mole of atoms, against a bar of 8 and 27 for predicting no change", "least_change_taken_as_resolved": "11.1 kJ/mol of atoms"}}}, "warnings": "The compound is in the lowest of the ordered structures that were tried, which isn't always the one that is known, and it may form only when hot or under pressure. Most measured compounds of Cu, Ni, Fe and Co give out more heat than is calculated, so a positive heat needn't mean that one doesn't form. The rivals are the elements and a list of binary compounds, calculated in the same way, with no solid solutions or ternary compounds. Phonons aren't tested.", "volume_change_on_forming_from_the_solid_elements_percent": -6.04, "heat_of_formation_kJ_per_mole_of_atoms": -0.36, "energy_above_its_rivals_kJ_per_mole_of_atoms": 3.64, "rivals_lowest_mixture_by_shares_of_the_atoms": {"Cu": 0.1, "Bi": 0.1, "CuSn": 0.8}, "largest_move_of_an_atom_on_relaxing_angstrom": 0.07, "largest_strain_of_the_cells_shape_percent": 0.5, "passes_the_test_of_stability": true, "test_of_stability": "On relaxing, no atom moves by over 0.6 Å and the cell's shape strains by at most 12%. The crystal also lies at most 5 kJ for each mole of atoms above its rivals, or, if the compound without additives already lies above its own rivals, at most 5 kJ more than that.", "volume_cubic_angstrom_per_atom": 19.197, "density_g_per_cm3": 8.664, "structure_before_relaxing": {"cell_angstrom": [[8.0684, -3.6196, 0.0], [8.0684, 3.6196, 0.0], [-0.0508, 0.0, 6.5773]], "symbols": ["Cu", "Cu", "Bi", "Sn", "Cu", "Cu", "Bi", "Sn", "Cu", "Cu", "Sn", "Sn", "Cu", "Cu", "Sn", "Sn", "Cu", "Cu", "Sn", "Sn"], "fractional_positions": [[0.3, 0.4, 0.05], [0.4, 0.5, 0.35], [0.41667, 0.18333, 0.4], [0.18333, 0.61667, 0.7], [0.7, 0.8, 0.25], [0.8, 0.9, 0.55], [0.81667, 0.58333, 0.6], [0.58333, 0.01667, 0.9], [0.1, 0.2, 0.45], [0.2, 0.3, 0.75], [0.21667, 0.98333, 0.8], [0.98333, 0.41667, 0.1], [0.9, -0.0, 0.85], [-0.0, 0.1, 0.15], [0.01667, 0.78333, 0.2], [0.78333, 0.21667, 0.5], [0.5, 0.6, 0.65], [0.6, 0.7, 0.95], [0.61667, 0.38333, 0.0], [0.38333, 0.81667, 0.3]]}, "structure_after_relaxing": {"cell_angstrom": [[8.0678, -3.6239, -0.0345], [8.0678, 3.6239, -0.0345], [-0.079, 0.0, 6.5663]], "symbols": ["Cu", "Cu", "Bi", "Sn", "Cu", "Cu", "Bi", "Sn", "Cu", "Cu", "Sn", "Sn", "Cu", "Cu", "Sn", "Sn", "Cu", "Cu", "Sn", "Sn"], "fractional_positions": [[0.29733, 0.40653, 0.04415], [0.39959, 0.50523, 0.3469], [0.41589, 0.18443, 0.39897], [0.18382, 0.61867, 0.70073], [0.70672, 0.79623, 0.24133], [0.80843, 0.89939, 0.54765], [0.81557, 0.58411, 0.60103], [0.58658, 0.0165, 0.89979], [0.10061, 0.19157, 0.45235], [0.20378, 0.29328, 0.75867], [0.21529, 0.98206, 0.80243], [0.9835, 0.41342, 0.10021], [0.89885, 0.00226, 0.85031], [-0.00226, 0.10115, 0.14969], [0.01794, 0.78471, 0.19757], [0.78222, 0.21778, 0.5], [0.49477, 0.60041, 0.6531], [0.59347, 0.70267, 0.95585], [0.61655, 0.38345, 0.0], [0.38133, 0.81618, 0.29927]]}, "additives_sites": "One ordered arrangement, the lowest that the learned potential PET-MAD found on relaxing candidates. It also gave the starting volume.", "unused_percentage": "Where the design's additive is \"none\", nothing is added, and the percentage beside it has no effect.", "run_times": ["search of arrangements with the learned potential PET-MAD, 2 runs (20 atoms): 32 to 43 s each on 16 vCPUs (AMD EPYC).", "r²SCAN relaxation of the cell, 3 runs (20 atoms): 176 to 941 s each on 16 vCPUs (Intel Xeon).", "r²SCAN bands in the DFT code (20 atoms): 128 s on 16 vCPUs (AMD EPYC)."]}